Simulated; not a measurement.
{"formula": "Sn2(SO4)3", "space_group": "R-3", "property": "spin–orbit splittings at the band edges", "method": {"name": "r²SCAN with spin–orbit coupling", "program": "dft", "known_error": "In our tests on 11 semiconductors with no atom heavier than tellurium, r²SCAN's split-off energies were typically 5% under the measured ones (in Carrier and Wei, arXiv:cond-mat/0403409), while its gaps are usually too narrow, and its spin splittings have had only one test against measurement (Sakano et al., arXiv:1205.3005)."}, "notes": ["The bands, and so the gap, were made self-consistent with spin–orbit coupling, with no atom moved.", "The crystal has an inversion, which with time reversal keeps every level twofold, so no band's spins are split.", "Coordinates of k are in the reciprocal axes of the conventional cell.", "The remaining notes are on the crystal's structure and ground state.", "The gap in r²SCAN is typically 20 to 30% too narrow, by our tests."], "caution": "The crystal's structure or ground state is in some doubt; see the notes after the results.", "values": {"r²SCAN_gap_without_the_coupling_eV": 3.77, "r²SCAN_gap_with_the_coupling_eV": 3.77, "valence_top_at": "near k = (0.17, 0, 0.17)", "conduction_bottom_at": "zone-boundary point k = (0, 0, 1.5)", "valence_spin_splitting_meV": 0, "valence_spin_splitting_coefficient_α_eV_Å": 0, "conduction_spin_splitting_meV": 0, "conduction_spin_splitting_coefficient_α_eV_Å": 0}, "structure": {"cell": {"a": 8.391, "c": 25.194}, "sites": [["Sn", "6c", 0, 0, 0.1318], ["Sn", "6c", 0, 0, 0.3382], ["S", "18f", 0.0088, 0.3158, 0.2582], ["O", "18f", 0.0267, 0.2656, 0.2049], ["O", "18f", 0.072, 0.8417, 0.0713], ["O", "18f", 0.0838, 0.8529, 0.7065], ["O", "18f", 0.0906, 0.8637, 0.3855]], "relaxed_in": "r²SCAN", "starting_structure": "a calculated one from the Alexandria database"}, "ground_state": {"method": "r²SCAN", "program": "dft", "energy_above_hull_meV_per_atom": 17, "magnetic_order": "none"}, "notes_on_the_results": {"notes": ["Without the coupling, neither edge is a threefold level that lies clear of the other bands, so no split-off energy is given.", "The remaining notes are on the crystal's structure and ground state.", "Learned potentials relaxed some other structures of this formula and put them higher, and DFT didn't calculate them, so one may still be lower."]}, "run_times": {"this_property": ["r²SCAN+SOC single point with band energies (34 atoms, 25 k-points, with a search for the band edges over many further k-points): 35 s on 16 vCPUs (AMD EPYC)."]}}